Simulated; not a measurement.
{"formula": "Y2CdCl8", "space_group": "C2/m", "property": "effective masses", "method": {"name": "r²SCAN+rVV10 without spin–orbit coupling or phonons, as the bare bands' conductivity masses, averaged over each edge's carriers at 300 K", "program": "The DFT code and BoltzTraP2 26.3.1", "known_error": "In our tests against HSE06 with spin–orbit coupling, r²SCAN's mean masses were 8% off for the electrons of 12 semiconductors and 13% off for the holes of nine, which were mostly too light."}, "notes": ["A carrier's mass is the harmonic mean over directions.", "The distance to the next band is the least at one k-point, among the states within 0.1 eV of the edge.", "Coordinates of k are in the reciprocal axes of the conventional cell.", "The remaining notes are on the crystal's structure and ground state.", "The gap of a halide in r²SCAN+rVV10 is typically 25 to 35% too narrow, by our tests."], "values": {"electron_mass_mₑ": 2.2, "electron_masses_by_direction_mₑ": {"along b": 0.88, "at 3° from c": 7.3, "at 3° from the normal to the bc plane": 9.8}, "electron_mass_within_layers_mₑ": 1.6, "electron_density_of_states_mass_mₑ": 3.4, "effective_density_of_conduction_states_at_300_K_per_cm3": 1.6e+20, "conduction_bottom_at": "Γ", "distance_to_the_next_conduction_band_eV": 0.02, "hole_mass_mₑ": 2.7, "hole_masses_by_direction_mₑ": {"along b": 1.7, "at 16° from [101]": 2.3, "at 32° from c": 12}, "hole_mass_within_layers_mₑ": 2.0, "hole_density_of_states_mass_mₑ": 6.7, "effective_density_of_valence_states_at_300_K_per_cm3": 4.3e+20, "valence_top_at": "near k = (1.03, 0.17, −0.39)", "distance_to_the_next_valence_band_eV": 0.13}, "structure": {"cell": {"a": 20.067, "b": 3.798, "c": 7.14, "beta": 93.46}, "sites": [["Y", "4i", 0.341, 0, 0.6725], ["Cd", "2a", 0, 0, 0], ["Cl", "4i", 0.1102, 0, 0.5348], ["Cl", "4i", 0.134, 0, 0.0419], ["Cl", "4i", 0.2601, 0, 0.3145], ["Cl", "4i", 0.4851, 0, 0.7539]], "relaxed_in": "r²SCAN+rVV10", "starting_structure": "a calculated one from the Alexandria database"}, "ground_state": {"method": "r²SCAN+rVV10", "program": "dft", "energy_above_hull_meV_per_atom": 22, "magnetic_order": "none"}, "run_times": {"this_property": ["r²SCAN+rVV10 single point with band energies, 5 runs (11 atoms, 36 k-points): from 8 s (bands at 64 k-points) to 18 s (bands at 320 k-points) on 16 vCPUs (Intel Xeon), summing to 59 s.", "r²SCAN+rVV10 single point with band energies, 2 runs (11 atoms, 36 k-points): 10 s (bands at 5 k-points) and 11 s (bands at 1 k-point) on 4 vCPUs (Intel Xeon).", "BoltzTraP2, band interpolation and Boltzmann transport (11 atoms, 6 bands, 561 irreducible k-points): 27 s on 4 vCPUs (Intel Xeon).", "Together these used 19 vCPU-minutes."]}}